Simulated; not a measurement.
{"formula": "C24H28LiN8S4Sm", "space_group": "I-4", "property": "band gap", "method": {"name": "HSE06, without phonons or spin–orbit coupling", "program": "our DFT code", "known_error": "In our tests on six semiconductors with 4f electrons in the core, HSE06's gap was narrower than the measured one, mostly an edge of absorption, by 0.35 eV on average and by up to 0.6."}, "notes": ["Real 4f levels can lie within the gap, and absorb light below it.", "Coordinates of k are in the reciprocal axes of the conventional cell.", "The remaining notes are on the crystal's structure and ground state.", "Sm is calculated as trivalent, with its 4f electrons held in the core, so their moment and levels are left out. Its PAW file is pslibrary's, regenerated with an added f projector that was set by agreement with VASP.", "Sm's empty 4f level may really lie below the conduction band, and narrow the gap."], "caution": "The crystal's structure or ground state is in some doubt; see the notes after the results.", "values": {"band_gap_eV": 3.34, "gap_type": "direct", "valence_top_at": "zone-boundary point k = (0.5, 0.5, 0)", "conduction_bottom_at": "zone-boundary point k = (0.5, 0.5, 0)", "least_direct_gap_eV": 3.34}, "structure": {"cell": {"a": 10.582, "c": 12.701}, "sites": [["Li", "2a", 0, 0, 0], ["Sm", "2c", 0, 0.5, 0.25], ["C", "8g", 0.0296, 0.1517, 0.798], ["C", "8g", 0.0648, 0.1604, 0.6929], ["C", "8g", 0.099, 0.807, 0.8303], ["C", "8g", 0.081, 0.7717, 0.1603], ["C", "8g", 0.1103, 0.7793, 0.4492], ["C", "8g", 0.1166, 0.8169, 0.3366], ["N", "8g", 0.0794, 0.734, 0.2628], ["N", "8g", 0.1089, 0.1068, 0.8717], ["H", "8g", -0.001, 0.1954, 0.6348], ["H", "8g", 0.0233, 0.7269, 0.4643], ["H", "8g", 0.0994, 0.7043, 0.8399], ["H", "8g", 0.1275, 0.8465, 0.9057], ["H", "8g", 0.1685, 0.8309, 0.77], ["H", "8g", 0.1163, 0.8626, 0.4994], ["H", "8g", 0.1883, 0.7161, 0.4695], ["S", "8g", 0.0449, 0.6561, 0.0704]], "relaxed_in": "r²SCAN+rVV10", "starting_structure": "a measured one from the Crystallography Open Database"}, "ground_state": {"method": "r²SCAN+rVV10", "program": "our DFT code", "energy_above_hull_meV_per_atom": 163, "band_gap_eV": 2.62, "magnetic_order_without_4f_moments": "none"}, "notes_on_the_results": {"notes": ["The remaining notes are on the crystal's structure and ground state.", "The crystal's relaxation moved far from the starting structure.", "Its volume ends 12% smaller and its cell's c ends 8% shorter than in the measured structure from which it began, which is beyond the usual error.", "The crystal's strongest bonds, judged by their lengths, formed separate groups or atoms before its relaxation, and now form a three-dimensional network."]}, "run_times": {"this_property": ["Our DFT code, HSE06 single point with band energies (66 atoms, 16 k-points, bands at 2 k-points): 3.0 min on 32 vCPUs (Intel Xeon)."]}}